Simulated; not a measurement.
{"formula": "CaPd3", "space_group": "R-3m", "property": "relaxed structure and formation energy", "method": {"name": "r²SCAN", "program": "our DFT code", "known_error": "On alloys and other crystals with few anions or none in our tests, it missed measured formation enthalpies by 0.05 eV per atom and volumes by 1.5% on average. Its competing phases and elements may have used any of our builds. Put on one zero, their energies agreed within 0.13 meV per atom in nine of ten, but about one magnetic run in fifty ended in another state."}, "notes": ["A learned potential took the relaxation's first steps, and DFT finished it. No distortion of lower symmetry was looked for, except any that an order of spins or orbitals brings, so the crystal may be unstable against one.", "The hull is built from a list of measured and predicted phases of these elements, in the same method. Most of those were relaxed by a learned potential and then loosely by DFT, which in a few left the potential's cell as it was.", "In our tests the cohesive energies of 22 transition metals missed by 0.4 eV per atom on average, and a compound carries its elements' errors in proportion.", "The states at the Fermi level are averaged over about 0.1 eV.", "A label such as Ca1 counts that element's sites, in the structure's order.", "The formation energy is relative to fcc Ca and fcc Pd (ferromagnetic in r²SCAN, unlike the real metal; the moments lower that metal by about 10 meV per Pd atom)."], "structure": {"cell": {"a": 5.342, "c": 26.626}, "sites": [["Ca", "3a", 0, 0, 0], ["Ca", "6c", 0, 0, 0.1399], ["Pd", "3b", 0, 0, 0.5], ["Pd", "6c", 0, 0, 0.3328], ["Pd", "18h", 0.1656, 0.8344, 0.2489]], "relaxed_in": "r²SCAN", "before_relaxation": {"source": "a calculated one from the Open Quantum Materials Database", "space_group": "R-3m", "cell": {"a": 5.384, "c": 26.739}, "sites": [["Ca", "3a", 0, 0, 0], ["Ca", "6c", 0, 0, 0.1398], ["Pd", "3b", 0, 0, 0.5], ["Pd", "6c", 0, 0, 0.3329], ["Pd", "18h", 0.1655, 0.8345, 0.2487]]}}, "values": {"formation_energy_eV_per_atom": -0.571, "energy_above_hull_meV_per_atom": 0, "cohesive_energy_eV_per_atom": 4.17, "band_gap_eV": 0.0, "states_at_fermi_level_per_eV_per_atom": 0.74, "unenhanced_sommerfeld_coefficient_mJ_per_K2_per_mol_of_atoms": 1.75, "density_g_per_cm3": 8.16, "volume_Å3_per_atom": 18.28, "magnetic_order": "none", "dimensions_of_bonding": 3, "is_polar": false, "nearest_neighbours_Å": {"Pd–Pd": 2.65, "Ca–Pd": 3.05}, "neighbours": {"Ca1": "18 Pd (6 at 3.08 and 12 at 3.49 Å) and 2 Ca at 3.72 Å", "Ca2": "12 Pd (6 at 3.05, 3 at 3.17 and 3 at 3.28 Å) and 4 Ca (3 at 3.40 and 1 at 3.72 Å)", "Pd1": "6 Pd at 2.68 Å and 6 Ca at 3.17 Å [icosahedron]", "Pd2": "9 Pd (3 at 2.71, 3 at 2.74 and 3 at 3.08 Å) and 3 Ca at 3.08 Å", "Pd3": "7 Pd at 2.65 to 2.74 Å and 5 Ca (2 at 3.05, 1 at 3.28 and 2 at 3.49 Å) [icosahedron]"}, "lowest_mixture_of_other_formulas": [{"formula": "Ca2Pd7", "space_group": "R-3m", "share_of_atoms": 0.75, "formation_energy_eV_per_atom": -0.507, "structure_is_by_analogy": true}, {"formula": "CaPd2", "space_group": "Fd-3m", "share_of_atoms": 0.25, "formation_energy_eV_per_atom": -0.716, "structure_is_from": "the Materials Project"}], "energy_above_that_mixture_meV_per_atom": -12}, "repeats": [{"of": "relaxation and ground state", "report": ["VASP relaxed CaPd₃ again in r²SCAN, from our DFT code's structure but with its own starting spins, with VASP's own PAW files and energies of the elements. Our DFT code's values are in brackets.", "It has space group R-3m, with a = 5.342 Å (5.342 Å), c = 26.638 Å (26.626 Å), and no atom shifted by more than 0.002 Å within the cell.", "Formation energy: −0.573 eV per atom (−0.571).", "Volume: 18.29 Å³ per atom (18.28).", "Gap: 0.00 eV (0.00)."], "run_times": {"this_calculation": ["The learned potential PET-OMat, finite-difference Hessian to precondition DFT's relaxation, 2 runs (12 atoms): 7 to 11 s each on 4 vCPUs (AMD EPYC)."]}}], "notes_on_the_results": {"notes": ["Learned potentials relaxed some other structures of this formula and put them higher, and DFT didn't calculate them. The nearest are in space groups Pm-3m and I4/mmm, and are estimated to lie about 65 and 85 meV per atom higher.", "The relaxed crystal is itself among the listed phases, one built by analogy with a form of CaNi₃.", "No lower state came from starting with parallel or opposed spins."]}, "run_times": {"relaxation_and_ground_state": ["The learned potential PET-MAD, first guess at the structure, which DFT may not use (12 atoms): 11 s on 4 vCPUs (AMD EPYC).", "Our DFT code, r²SCAN single point, 10 runs (12 atoms): from 11 s (196 k-points, light settings) to 32 s (196 k-points, spin-polarised, light settings) on 4 vCPUs (AMD EPYC), summing to 3.8 min.", "Our DFT code, r²SCAN single point, 2 runs (12 atoms, 196 k-points, spin-polarised, light settings): 33 to 34 s each on 16 vCPUs (AMD EPYC).", "Our DFT code, r²SCAN relaxation (12 atoms, 196 k-points, 5 steps): 11 s on 16 vCPUs (AMD EPYC).", "Our DFT code, r²SCAN single point with band energies (12 atoms, 242 k-points, bands at 98 k-points): 8 s on 16 vCPUs (AMD EPYC).", "Together these used 39 vCPU-minutes."]}}